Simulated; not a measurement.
{"material": "amorphous SiO₂/largely crystalline HfO₂ with an oxide layer of 50% Ga and 50% Ti", "family": "dipole layers between amorphous silica and largely crystalline hafnia", "design": {"dopant": "Ga", "codopant": "Ti", "share": 50}, "added_cations_1e14_per_cm2": {"Ga": 3.63, "Ti": 3.63}, "method": "Learned potentials made this structure. NEP89 quenched the two films, and PET-MAD relaxed them, and then, with every mass set to 25 u, melted the middle of the stack at 5000 K, held it at 3200 K for 4.5 ps, cooled it to 1400 K in 9 ps and then to 100 K, and relaxed it. r²SCAN at 500 eV (PAW, Γ point, dipole correction) then relaxed it for up to 12 steps, towards 0.12 eV/Å. Atoms tagged 0 stayed where the potentials put them, and those tagged 2 moved as one body. The undoped stacks' and crystalline oxides' values were calculated beforehand in the DFT code, with the same PAW files. A threshold shift is the vacuum step of a blank, which is the same stack with a layer of HfO₂, less this stack's.", "check_against_measurements": "This method missed its check: for six elements, differences between mean shifts were 0.32 V off, where 0.25 was allowed and predicting no change gives 0.44. That supports a large change's direction, and not its size. The other quantities are unchecked. No measured shift was compared for Ga. Measured with Ti alone, in other stacks: about +0.25 V for 1 nm of its oxide (Maeng et al., Applied Physics Letters 96, 082905, 2010).", "limits": "There is no silicon channel, gate metal or fixed charge, and the layer was put at the interface by hand. The potentials have no explicit long-range electrostatics. PET-MAD's energies favour large dipoles more than r²SCAN's do, so it probably exaggerates differences between layers. The slab's free faces can set its gap. The melt's height is fixed by an assumed volume for each oxide, which the added thickness mostly repeats.", "note": "This is one small glass. Its step scatters from glass to glass by 0.6 to 1.2 V, depending on the layer, so only the mean of many is a prediction. A state's shares are as the DFT code divides it among the atoms, and another division would give other shares.", "zero_of_the_shifts": "The blank only adds HfO₂ to HfO₂, which should shift nothing, yet its vacuum step lies 0.26 ± 0.05 V from that of the stack with no layer, for an unknown cause. So the zero of these shifts is unsure by about that much, and those from the blank were mostly more negative than the measured ones.", "threshold_shift_of_all_cells_V": {"mean": 0.102, "standard_error": 0.063, "cells": 127, "mean_from_the_stack_with_no_layer": 0.364}, "r2SCAN": {"vacuum_step_hafnia_less_silica_eV": -1.123, "slab_gap_eV": 3.003, "highest_filled_state_shares": {"Si": 0.0, "O": 0.93, "Hf": 0.06, "Ti": 0.0, "Ga": 0.0}, "lowest_empty_state_shares": {"Si": 0.0, "O": 0.18, "Hf": 0.02, "Ti": 0.79, "Ga": 0.0}, "threshold_shift_V": -0.144, "largest_force_left_eV_per_angstrom": 0.074, "dopants": {"Ga": {"effective_coordination_number": 3.89, "oxygen_bond_angstrom": 1.848, "share_of_its_oxygens_on_Si": 0.33, "share_of_its_oxygens_on_Hf": 0.47}, "Ti": {"effective_coordination_number": 4.16, "oxygen_bond_angstrom": 1.876, "share_of_its_oxygens_on_Si": 0.33, "share_of_its_oxygens_on_Hf": 0.44}}, "Si_O_Si_bridges": 44, "oxygens_on_one_Si": 8, "O_O_bonds": 0}, "structure_from_the_learned_potentials": {"cell_angstrom": [10.5, 10.5, 29.0], "elements": "Si O Si O O O O O O Si O O Si O O O Si O O O Si O O O Si O O O O O Si O Si Si Si Si Si Si O O O O O Si Si O O O Si O O Si O Si Si O O Si O Si O O O O Si O O O O O Si O O O O Hf O O O O Hf O O Hf O Hf Hf O O O O O Hf O Hf O Hf O Hf Hf Hf O Hf O Hf O Hf O Hf O O Hf O O Hf O Hf O O O O O O Hf Hf Hf Hf O O O O Hf O O O O O O O O O Hf O O O O O O O Ti O O Ti Ga Ti O O O Ga Ga O O O O Ti Ga", "tags": "1101011001111011100000001111101011110001110010010010100110011011100100011222211212221212111121121112121222112221121122111211122112222222111122121111111111111111111111", "positions_angstrom": [[7.127, 3.606, 13.601], [7.905, 2.246, 13.142], [9.562, 9.841, 6.723], [6.68, 7.346, 13.068], [8.583, 8.67, 6.115], [9.855, 3.282, 12.044], [1.843, 1.587, 12.309], [3.155, 3.699, 8.278], [9.185, 4.072, 6.018], [0.181, 3.87, 13.336], [4.827, 7.656, 10.472], [9.715, 0.572, 11.833], [7.669, 8.315, 9.963], [2.905, 9.26, 8.011], [0.373, 0.934, 16.81], [5.904, 3.216, 10.298], [2.495, 9.358, 9.625], [1.441, 1.63, 7.714], [7.373, 2.01, 6.198], [2.531, 6.176, 7.728], [7.741, 3.559, 6.649], [5.068, 5.57, 8.008], [2.299, 7.861, 5.787], [6.284, 1.317, 8.469], [1.537, 1.443, 13.891], [1.404, 2.928, 10.047], [9.142, 8.957, 10.264], [3.35, 5.517, 10.131], [2.895, 1.701, 14.754], [8.574, 0.166, 7.74], [5.034, 9.19, 10.995], [7.752, 3.458, 8.305], [3.442, 6.932, 10.932], [7.007, 2.49, 9.381], [5.102, 3.822, 11.546], [8.9, 1.977, 11.849], [7.122, 0.737, 7.213], [2.515, 6.272, 6.11], [0.587, 4.054, 7.733], [0.324, 8.738, 12.334], [3.377, 6.884, 12.536], [2.294, 7.871, 10.266], [2.121, 0.061, 5.81], [1.067, 1.28, 6.145], [6.89, 6.155, 12.004], [4.037, 5.784, 5.633], [10.129, 0.573, 5.81], [1.079, 10.067, 10.09], [3.575, 5.255, 8.562], [0.416, 9.106, 7.235], [5.485, 5.388, 11.615], [7.108, 8.424, 6.814], [7.659, 4.859, 12.679], [5.492, 5.781, 6.447], [1.964, 9.177, 6.684], [6.587, 9.426, 10.542], [3.844, 10.063, 10.262], [1.657, 3.068, 8.45], [7.347, 8.009, 8.373], [2.066, 3.01, 11.514], [7.596, 6.844, 10.714], [6.373, 9.893, 6.654], [1.57, 4.2, 12.532], [3.647, 3.218, 11.424], [10.332, 9.697, 11.123], [0.985, 2.749, 5.436], [1.237, 5.369, 5.562], [8.12, 1.994, 10.438], [6.233, 7.219, 6.181], [6.572, 4.59, 6.121], [0.334, 4.105, 6.133], [5.523, 3.274, 13.092], [8.18, 0.707, 17.509], [2.371, 8.104, 21.744], [0.608, 3.17, 23.559], [4.12, 6.99, 22.031], [5.866, 5.584, 21.545], [7.656, 1.434, 19.889], [4.068, 1.492, 19.885], [7.624, 0.364, 23.496], [5.828, 10.436, 19.48], [4.116, 3.174, 23.557], [0.614, 0.362, 23.502], [4.114, 1.739, 22.032], [9.981, 6.194, 17.561], [0.62, 6.987, 22.037], [9.34, 5.262, 19.407], [7.612, 3.173, 23.555], [2.33, 3.802, 17.907], [0.544, 6.706, 19.896], [0.632, 9.381, 19.707], [5.756, 9.14, 17.869], [9.362, 4.323, 23.132], [5.752, 1.344, 17.914], [6.011, 5.412, 19.418], [2.358, 0.327, 21.547], [9.128, 10.292, 19.438], [5.663, 8.736, 15.117], [7.557, 2.606, 18.258], [2.362, 4.322, 23.132], [2.328, 0.064, 19.471], [5.864, 2.855, 21.737], [0.665, 7.896, 18.263], [4.112, 5.614, 23.498], [0.61, 1.737, 22.03], [4.126, 8.422, 23.559], [6.236, 10.385, 16.234], [2.259, 9.212, 17.647], [5.865, 4.324, 23.126], [7.62, 8.423, 23.557], [5.87, 8.107, 21.736], [4.143, 7.894, 18.206], [0.579, 4.176, 19.625], [9.363, 5.583, 21.551], [2.336, 5.245, 19.428], [4.114, 10.446, 16.205], [9.373, 9.575, 23.128], [9.373, 8.105, 21.744], [4.262, 6.775, 19.88], [4.887, 6.19, 14.874], [4.343, 3.66, 16.059], [0.625, 8.42, 23.564], [2.403, 6.705, 18.01], [4.17, 2.812, 18.179], [0.702, 2.612, 18.116], [7.615, 1.739, 22.026], [5.873, 9.572, 23.127], [7.672, 6.568, 19.815], [4.002, 9.396, 19.65], [5.867, 0.33, 21.545], [7.611, 5.616, 23.504], [7.62, 6.99, 22.031], [4.116, 0.364, 23.5], [2.361, 2.851, 21.747], [9.368, 0.33, 21.541], [2.356, 5.579, 21.549], [6.034, 3.91, 17.875], [7.686, 4.09, 19.688], [5.408, 6.331, 17.594], [8.014, 6.661, 15.554], [0.614, 5.612, 23.509], [2.371, 9.573, 23.132], [7.532, 9.387, 19.859], [9.362, 2.857, 21.739], [8.093, 9.687, 15.279], [2.82, 8.486, 14.638], [0.639, 1.466, 19.753], [0.142, 7.776, 15.261], [2.601, 1.325, 17.796], [2.439, 0.096, 16.263], [4.74, 9.254, 12.584], [6.004, 1.386, 15.026], [5.578, 5.111, 16.036], [9.433, 10.342, 16.392], [9.735, 6.279, 15.673], [9.361, 3.418, 17.812], [1.14, 10.484, 14.518], [10.164, 5.029, 14.322], [7.303, 8.067, 14.649], [4.596, 2.409, 14.732], [6.958, 4.062, 15.131], [9.597, 9.055, 17.743], [0.432, 2.559, 14.301], [4.16, 4.24, 19.599], [4.332, 7.9, 13.842], [1.119, 8.664, 13.935]]}, "structure_after_r2SCAN": {"cell_angstrom": [10.5, 10.5, 29.0], "elements": "Si O Si O O O O O O Si O O Si O O O Si O O O Si O O O Si O O O O O Si O Si Si Si Si Si Si O O O O O Si Si O O O Si O O Si O Si Si O O Si O Si O O O O Si O O O O O Si O O O O Hf O O O O Hf O O Hf O Hf Hf O O O O O Hf O Hf O Hf O Hf Hf Hf O Hf O Hf O Hf O Hf O O Hf O O Hf O Hf O O O O O O Hf Hf Hf Hf O O O O Hf O O O O O O O O O Hf O O O O O O O Ti O O Ti Ga Ti O O O Ga Ga O O O O Ti Ga", "tags": "1101011001111011100000001111101011110001110010010010100110011011100100011222211212221212111121121112121222112221121122111211122112222222111122121111111111111111111111", "positions_angstrom": [[7.207, 3.48, 13.439], [7.98, 2.122, 13.01], [9.562, 9.841, 6.723], [6.702, 7.209, 12.927], [8.583, 8.67, 6.115], [9.965, 3.112, 11.939], [1.921, 1.434, 12.148], [3.155, 3.699, 8.278], [9.185, 4.072, 6.018], [0.286, 3.666, 13.236], [4.813, 7.584, 10.49], [9.759, 0.412, 11.805], [7.698, 8.241, 9.944], [2.905, 9.26, 8.011], [0.544, 0.662, 16.573], [6.033, 3.191, 10.297], [2.52, 9.333, 9.61], [1.441, 1.63, 7.714], [7.373, 2.01, 6.198], [2.531, 6.176, 7.728], [7.741, 3.559, 6.649], [5.068, 5.57, 8.008], [2.299, 7.861, 5.787], [6.284, 1.317, 8.469], [1.617, 1.225, 13.721], [1.393, 2.897, 10.021], [9.183, 8.845, 10.22], [3.315, 5.485, 10.131], [3.013, 1.419, 14.54], [8.574, 0.166, 7.74], [5.065, 9.116, 10.99], [7.752, 3.458, 8.305], [3.397, 6.9, 10.927], [7.076, 2.44, 9.362], [5.136, 3.739, 11.484], [8.984, 1.829, 11.747], [7.122, 0.737, 7.213], [2.515, 6.272, 6.11], [0.587, 4.054, 7.733], [0.404, 8.55, 12.218], [3.247, 6.914, 12.528], [2.297, 7.837, 10.196], [2.121, 0.061, 5.81], [1.067, 1.28, 6.145], [6.899, 6.023, 11.865], [4.037, 5.784, 5.633], [10.129, 0.573, 5.81], [1.101, 10.032, 10.05], [3.575, 5.255, 8.562], [0.416, 9.106, 7.235], [5.438, 5.319, 11.582], [7.108, 8.424, 6.814], [7.69, 4.712, 12.47], [5.492, 5.781, 6.447], [1.964, 9.177, 6.684], [6.622, 9.334, 10.554], [3.874, 9.999, 10.274], [1.657, 3.068, 8.45], [7.347, 8.009, 8.373], [2.145, 2.89, 11.434], [7.61, 6.731, 10.596], [6.373, 9.893, 6.654], [1.69, 4.044, 12.496], [3.719, 3.082, 11.27], [10.384, 9.565, 11.07], [0.985, 2.749, 5.436], [1.237, 5.369, 5.562], [8.222, 1.859, 10.33], [6.233, 7.219, 6.181], [6.572, 4.59, 6.121], [0.334, 4.105, 6.133], [5.585, 3.148, 12.987], [8.32, 0.458, 17.154], [2.577, 7.818, 21.433], [0.814, 2.884, 23.248], [4.326, 6.704, 21.72], [6.072, 5.297, 21.234], [7.887, 1.173, 19.566], [4.273, 1.227, 19.589], [7.83, 0.077, 23.185], [6.032, 10.181, 19.188], [4.322, 2.888, 23.247], [0.82, 0.075, 23.191], [4.32, 1.453, 21.722], [10.156, 5.932, 17.312], [0.826, 6.701, 21.727], [9.532, 4.971, 19.124], [7.818, 2.887, 23.244], [2.506, 3.554, 17.617], [0.757, 6.428, 19.583], [0.824, 9.1, 19.4], [5.956, 8.914, 17.591], [9.568, 4.037, 22.821], [5.954, 1.122, 17.647], [6.197, 5.159, 19.122], [2.564, 0.04, 21.236], [9.333, 10.034, 19.134], [5.82, 8.523, 14.982], [7.743, 2.375, 17.948], [2.568, 4.036, 22.822], [2.513, -0.205, 19.168], [6.07, 2.568, 21.426], [0.864, 7.646, 17.95], [4.318, 5.328, 23.188], [0.816, 1.45, 21.719], [4.332, 8.136, 23.248], [6.469, 10.228, 16.002], [2.482, 8.959, 17.395], [6.071, 4.038, 22.816], [7.826, 8.137, 23.246], [6.076, 7.82, 21.425], [4.332, 7.672, 17.929], [0.764, 3.891, 19.338], [9.569, 5.297, 21.241], [2.505, 4.989, 19.118], [4.346, 10.305, 16.015], [9.579, 9.289, 22.817], [9.58, 7.818, 21.433], [4.473, 6.523, 19.575], [4.917, 6.01, 14.664], [4.455, 3.411, 15.809], [0.831, 8.133, 23.254], [2.607, 6.455, 17.704], [4.335, 2.553, 17.919], [0.895, 2.339, 17.827], [7.821, 1.453, 21.715], [6.079, 9.286, 22.817], [7.867, 6.292, 19.512], [4.203, 9.142, 19.375], [6.073, 0.044, 21.234], [7.817, 5.329, 23.194], [7.826, 6.704, 21.721], [4.323, 0.077, 23.19], [2.567, 2.565, 21.436], [9.574, 0.043, 21.23], [2.562, 5.292, 21.238], [6.194, 3.674, 17.586], [7.866, 3.815, 19.394], [5.591, 6.102, 17.31], [8.197, 6.537, 15.323], [0.82, 5.326, 23.198], [2.577, 9.286, 22.822], [7.744, 9.13, 19.548], [9.568, 2.571, 21.428], [8.279, 9.514, 14.946], [2.985, 8.477, 14.669], [0.822, 1.183, 19.465], [0.411, 7.539, 15.106], [2.766, 1.076, 17.531], [2.67, -0.21, 15.961], [4.812, 9.18, 12.582], [6.165, 1.19, 14.761], [5.635, 4.892, 15.809], [9.628, 10.098, 16.088], [9.887, 6.1, 15.474], [9.551, 3.149, 17.507], [1.207, 10.258, 14.273], [10.21, 4.813, 14.174], [7.472, 7.916, 14.425], [4.702, 2.143, 14.514], [7.093, 3.955, 14.962], [9.782, 8.799, 17.423], [0.547, 2.352, 14.188], [4.335, 3.988, 19.313], [4.466, 7.784, 13.806], [1.34, 8.42, 13.747]]}, "run_times": ["melt and quench of 2 cells with the learned potential PET-MAD, 64 runs (166 atoms): 3,446 to 5,649 s each on 4 vCPUs (AMD EPYC).", "r²SCAN relaxation, 128 runs (166 atoms): 92 to 744 s each on 16 vCPUs (AMD EPYC, Intel Xeon).", "HSE06 single point, 4 runs (166 atoms): 446 to 1,304 s each on 16 vCPUs (AMD EPYC, Intel Xeon)."]}